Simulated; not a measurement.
{"formula": "Cu2ZnGeTe4", "space_group": "I-42m", "property": "Seebeck coefficient against doping and temperature", "of": {"carriers": "electrons"}, "method": {"name": "Boltzmann equation at a constant relaxation time, on HSE06's bands with spin–orbit coupling, as our own script fitted them to its levels and r²SCAN's", "program": "The DFT code and BoltzTraP2 26.3.1", "known_error": "In our tests on five undoped semimetals at 300 K, it had the wrong sign in two, and missed the measured coefficients by 8 to 79 μV/K, while it gave another, Fe₂VAl, a false gap of about 1 eV. In later tests with the DFT code on ScAs and WSi₂, whose bands overlap by over 1 eV, it had the right signs, and missed their small coefficients by up to 7 μV/K. Our only test on a doped crystal whose bands overlap by over 0.1 eV in r²SCAN was Cu₃SbSe₄, which is really a semiconductor, and there it missed measured coefficients by up to 370 μV/K."}, "notes": ["BoltzTraP2 interpolated the bands from 156 k-points that symmetry leaves distinct, and misses further points near the edges by about 5 meV.", "The undoped values hang on the gap, and the coefficient above all on the assumption that electrons and holes have the same relaxation time.", "Each mass is that of one parabolic band with as many electrons and the same conductivity or Seebeck coefficient. Those are of the electrons alone, and count the undoped crystal's own among them.", "The values without an axis are for grains of all orientations side by side.", "While one sign of carrier conducts, the coefficient depends on how the relaxation time changes with energy, and not on its length. The second set of values has scattering in proportion to the density of states, which in doped crystals missed measurements by more, nearly always falling short, and sometimes had the wrong sign.", "The highest power factor is sought among the dopings of 10¹⁷ to 10²¹ per cm³ that give the coefficient the carriers' own sign, and leave the Fermi level within 0.5 eV of the gap.", "Doping only moves the Fermi level in the static crystal's bands, which is crude at 10²¹ per cm³. Phonon drag and polarons are left out, and whether the crystal can be so doped or so heated isn't calculated.", "The remaining notes are on the crystal's structure and ground state.", "r²SCAN+rVV10 puts Cu's and Ag's filled d levels too high, so such a compound's gap is typically 0.6 to 1.1 eV too narrow, and can close."], "caution": "Some of these results are doubtful; see the notes after them.", "values": {"net_doping_per_cm3": [1e+18, 1e+19, 1e+20, 1e+21], "seebeck_coefficient_microvolt_per_K": {"300 K": [-352, -172, -55, null], "600 K": [-121, -230, -105, null], "900 K": [-59, -142, -147, null]}, "seebeck_coefficient_with_scattering_by_density_of_states_microvolt_per_K": {"300 K": [-315, -131, -18, null], "600 K": [-167, -183, -44, null], "900 K": [-109, -139, -72, null]}, "seebeck_coefficient_by_axis_microvolt_per_K": {"a": {"300 K": [-356, -175, -56, null], "600 K": [-138, -236, -109, null], "900 K": [-80, -158, -154, null]}, "c": {"300 K": [-344, -166, -52, null], "600 K": [-81, -217, -96, null], "900 K": [-10, -101, -128, null]}}, "conductivity_over_relaxation_time_1e18_per_ohm_m_s": {"300 K": [0.12, 1.2, 10, null], "600 K": [0.5, 1.2, 9.7, null], "900 K": [1.7, 2.0, 8.7, null]}, "conductivity_over_relaxation_time_by_axis_1e18_per_ohm_m_s": {"a": {"300 K": [0.13, 1.3, 11, null], "600 K": [0.52, 1.3, 11, null], "900 K": [1.8, 2.1, 9.7, null]}, "c": {"300 K": [0.11, 1.1, 8.5, null], "600 K": [0.46, 1.1, 7.8, null], "900 K": [1.5, 1.7, 6.8, null]}}, "undoped_seebeck_coefficient_microvolt_per_K": {"300 K": -104, "600 K": -69, "900 K": -47}, "undoped_seebeck_coefficient_with_scattering_by_density_of_states_microvolt_per_K": {"300 K": -201, "600 K": -140, "900 K": -103}, "undoped_seebeck_coefficient_by_axis_microvolt_per_K": {"a": {"300 K": -121, "600 K": -88, "900 K": -68}, "c": {"300 K": -68, "600 K": -25, "900 K": 2}}, "undoped_conductivity_over_relaxation_time_1e18_per_ohm_m_s": {"300 K": 0.022, "600 K": 0.47, "900 K": 1.7}, "undoped_conductivity_over_relaxation_time_by_axis_1e18_per_ohm_m_s": {"a": {"300 K": 0.022, "600 K": 0.48, "900 K": 1.7}, "c": {"300 K": 0.021, "600 K": 0.44, "900 K": 1.5}}, "undoped_carriers_of_each_sign_per_cm3": {"300 K": 1.1e+17, "600 K": 2.6e+18, "900 K": 1e+19}, "fermi_level_above_the_conduction_band_bottom_eV": {"300 K": [-0.05, 0.03, 0.19, null], "600 K": [-0.09, -0.02, 0.17, null], "900 K": [-0.08, -0.05, 0.14, null]}, "conductivity_mass_in_electron_masses": {"300 K": [0.23, 0.23, 0.27, null], "600 K": [0.25, 0.25, 0.29, null], "900 K": [0.28, 0.29, 0.33, null]}, "seebeck_mass_in_electron_masses": {"300 K": [0.36, 0.35, 0.4, null], "600 K": [0.37, 0.37, 0.41, null], "900 K": [0.4, 0.41, 0.44, null]}, "highest_power_factor_over_relaxation_time_1e10_W_per_m_K2_s": {"300 K": 3.7, "600 K": 11, "900 K": 20}, "doping_at_that_power_factor_per_cm3": {"300 K": 2e+19, "600 K": 7e+19, "900 K": 2e+20}, "seebeck_coefficient_at_that_power_factor_microvolt_per_K": {"300 K": -134, "600 K": -123, "900 K": -122}, "gap_of_these_bands_eV": 0.22}, "structure": {"cell": {"a": 5.994, "c": 11.917}, "sites": [["Cu", "4d", 0, 0.5, 0.25], ["Zn", "2a", 0, 0, 0], ["Ge", "2b", 0, 0, 0.5], ["Te", "8i", 0.2487, 0.2487, 0.3674]], "relaxed_in": "r²SCAN+rVV10", "starting_structure": "a calculated one from the Materials Project"}, "ground_state": {"method": "r²SCAN+rVV10", "program": "dft", "energy_above_hull_meV_per_atom": 14, "magnetic_order": "none"}, "notes_on_the_results": {"notes": ["The bands are r²SCAN's, corrected by a fit to HSE06's own levels at 47 k-points. Near the edges the fit misses a point that is left out of it by about 15 meV, on average.", "The bands have a gap of 0.22 eV, against an overlap of 0.24 eV in r²SCAN with spin–orbit coupling. HSE06 was made self-consistent on a thin k-mesh, which can widen a narrow gap by about 0.05 eV.", "Within 0.3 eV of their bottom, the conduction bands have minima at the zone-boundary point k = (0.5, 0.5, 0) (2 valleys) and at Γ (one valley, 0.12 eV higher). Here k is in the reciprocal axes of the conventional cell. Valleys with a barrier of under 15 meV between them count as one.", "If the real crystal has a gap, even HSE06 may leave it too narrow or closed, since the structure was relaxed without one, which can move the bonds that set it.", "The undoped crystal's own electrons and holes change the coefficient by 10 μV/K or more up to 10¹⁹ per cm³ at 600 K and up to 10¹⁹ at 900 K, and the second set's often at heavier doping and lower temperature too. Those values hang on the gap, and on giving electrons and holes the same relaxation time.", "A null Seebeck coefficient at one doping is where the Fermi level would lie over 0.5 eV beyond the gap, which wasn't calculated."]}, "run_times": {"this_property": ["r²SCAN single point, 2 runs (8 atoms): 7 s (75 k-points) and 25 s (432 k-points) on 4 vCPUs (AMD EPYC).", "r²SCAN single point with band energies, 2 runs (8 atoms, 200 k-points): 15 s (bands at 14 k-points) and 37 s (bands at 112 k-points) on 4 vCPUs (AMD EPYC).", "r²SCAN single point with band energies (8 atoms, 200 k-points, bands at 301 k-points): 18 s on 16 vCPUs (AMD EPYC).", "r²SCAN+SOC single point with band energies, 7 runs (8 atoms, 245 k-points): from 17 s (bands at 5 k-points) to 90 s (bands at 103 k-points) on 16 vCPUs, summing to 4.7 min.", "Gaussian-process model of a hybrid's correction to the bands, 4 runs: 1 to 2 s each on 4 vCPUs (AMD EPYC), summing to 6 s.", "HSE06+SOC single point with band energies, 3 runs (8 atoms, 16 k-points, light settings): from 3.1 min to 3.7 min (both of those: bands at 12 k-points) on 16 vCPUs (AMD EPYC), summing to 11 min.", "BoltzTraP2, band interpolation and Boltzmann transport (8 atoms, 8 bands, 156 irreducible k-points): 7 s on 4 vCPUs (AMD EPYC).", "BoltzTraP2, band interpolation and search for valleys (8 atoms, 8 bands, 156 irreducible k-points): 7 s on 4 vCPUs (AMD EPYC).", "Together these used 4.3 vCPU-hours."]}}